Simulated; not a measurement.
{"property": "how strain changes a hop's barrier", "host": "α-quartz", "formula": "SiO2", "defect": "an interstitial Zr", "symbol": "Zr_i", "method": "Plane-wave PAW DFT, in a supercell of 144 sites with one k-point away from Γ, Gaussian smearing of 0.01 eV and no symmetry, at 0 K and without vibrations, dispersion or spin–orbit coupling. The starts are the lowest form and the highest saddle of the lowest path for long-range travel that a search with elastic bands had found in r²SCAN, without strain and with an older build. r²SCAN relaxed the atoms to 0.005 eV/Å without strain, and to 0.01 at each strain of the series. The saddle, to twice those forces, came from a minimum-mode search that tested its curvature and order once but not its ends, and was mostly followed by relaxations across that mode and our own Newton steps along it. HSE06 and PBEsol each moved the atoms again, without strain. Each method has its own lattice and elastic constants, and its cutoff's middle is 570 eV in r²SCAN, 510 eV in HSE06 and 510 eV in PBEsol. Each relaxed cell was searched for lower electronic states, with an open shell's net spin held. A strained one starts from the unstrained structure and magnetic order, so another form may come lower under strain. Dipoles come from the stress less the perfect supercell's, averaged over the defect's own symmetry. Charged formation energies have Kumagai and Oba's correction, with r²SCAN's static permittivity and its slope in the strain. Their dipoles take the band edge's own slope, in place of the program's estimated offset. A barrier is a plain difference of energies.", "known_error": "This kind missed its check against measurements. The main methods missed five measured migration volumes, all small, by 93% of their mean size on average. Only one was in a host with a gap, germanium, where r²SCAN has the right sign but over twice the size. No saddle's anisotropy was checked. A migration volume can depend on the supercell's size, mostly in oxides and Ge. In r²SCAN a larger supercell changed 13 of 77 migration volumes by over 10% and 0.5 Å³, with a median of 19% among those. Ten of them were among the 32 in oxides, and two among the five in Ge.", "definitions": "Strain and stress are positive in tension. The conventional cell's a lies along x and its b in the plane of x and y, and tensors are listed as xx, yy, zz, yz, xz and xy. The elastic dipole is minus the formation energy's slope in the strain, with the atoms' chemical potentials fixed. The relaxation volume is that energy's slope in the pressure, where 1 Å³ is 6.24 meV/GPa. It's the crystal's change of volume at a fixed number of sites. An atom's listed neighbours are only its nearest, and may leave out bonds that are over about a tenth longer. A charged defect's values depend on where its electrons go, and have the Fermi level tied to the valence band's top unless they name the conduction band. Where a strain splits either edge, dipoles and slopes take its mean. The barrier is the saddle's energy over the lowest form's, which needn't lie beside it, and leaves out the defect's formation. The migration dipole is the saddle's less the mean over the lowest form's orientations, and a positive migration volume means that pressure raises the barrier. Under biaxial strain the crystal is a film on the named plane with a free face, and under uniaxial stress a bar along the named direction with free sides, both by linear elasticity. Slopes are for the printed orientation under each equivalent plane or direction. The series takes at each sign the one that lowers the energy most, as if the defect could turn, and does so for the form and the saddle separately, so it gives the easiest copy of this hop, which needn't be enough for long-range travel. The barrier's slopes hold only while a strain splits the lowest form's orientations by less than kT.", "notes": ["In this host relaxation volumes, and the slopes that follow from them, can depend on the supercell's size. In r²SCAN a larger supercell changed 5 of 14 tested states' relaxation volumes in this host by 12 to 26%.", "The search for this path had a lower r²SCAN barrier in a larger supercell, so the barrier here, and any rate from it, probably depends on the cell's size.", "This charge needn't be the stable one at a given Fermi level.", "The series changes the barrier by more than the margin at which the search met another form. No such rival was strained, so at the larger strains this needn't be the barrier to travel.", "Without strain, one such path runs only along one line, or any equivalent one, and the search found none as low that spreads further.", "All the methods share a supercell and k-point that needn't have the host's symmetry. Where an unpaired electron has nearly equal orbitals to choose from, that can pick one or turn the dipole.", "At a biaxial strain of -2% in r²SCAN, the lowest form may have changed its form, as an atom moved 0.33 Å."], "host_crystal": {"space_group": "P3_221", "a_b_c_Å": {"r²SCAN": [4.919, 4.919, 5.416], "HSE06": [4.982, 4.982, 5.467], "PBEsol": [4.949, 4.949, 5.441]}, "volume_per_atom_Å3": {"r²SCAN": 12.61, "HSE06": 13.06, "PBEsol": 12.82}, "bulk_modulus_GPa": {"r²SCAN": 38, "HSE06": 32, "PBEsol": 31}, "elastic_constants_in_r²SCAN_GPa": {"C11": 86, "C12": 9, "C13": 12, "C14": 18, "C24": -18, "C33": 106, "C44": 59, "C56": 18, "C66": 39}, "band_gap_eV": {"r²SCAN": 6.61, "HSE06": 7.7, "PBEsol": 5.73}, "gap_under_pressure_meV_per_GPa": {"r²SCAN": 93.1, "HSE06": 105.0, "PBEsol": 78.1}}, "lowest_form": {"charge": 2, "net_spin_μB": 2, "structure_in_r²SCAN": {"point_group_within_0.04_Å": "2", "in_words": "One Zr lies between the sites, with 2 O at 2.24 Å, 4 O at 2.40 Å and 4 Si at 2.91 to 2.95 Å. One O has 2 Si at 1.67 Å and 1 Zr at 2.24 Å, and lies 0.46 Å from a site of O, which in the perfect crystal has 2 neighbours at a mean 1.61 Å. The host's other largest moves are O by 0.46 Å, Si by 0.36 Å, Si by 0.36 Å and O by 0.32 Å. The largest moments, in μB, are 1.49 on Zr.", "nearest_atoms_Å": ["O 0.94 0.59 -0.13", "Zr -0.94 -0.59 0.13", "Si 0.64 1.72 1.05", "Si 1.81 -0.67 -0.80", "O -2.90 -1.63 0.40", "O 0.61 -1.68 -1.34", "O -0.78 -2.48 1.60", "O -2.46 -0.17 -1.67", "O -0.54 0.94 1.94", "O 1.96 1.96 1.88", "Si -2.25 -3.01 1.07", "Si -3.73 -0.81 -0.78"]}, "Bader_charges_and_volumes_in_r²SCAN": "Zr +1.66 e and 17.1 Å³; O -1.68 e and 14.5 Å³; the perfect host's O -1.68 e and 17.6 Å³; the perfect host's Si +3.37 e and 2.7 Å³", "elastic_dipole_eV": {"r²SCAN": [5.5, 1.0, 1.3, -0.6, -1.1, 3.9], "HSE06": [4.0, 0.9, -0.3, -0.5, -0.9, 2.7], "PBEsol": [4.1, 0.7, 0.6, -0.5, -0.9, 2.9]}, "relaxation_volume_Å3": {"r²SCAN": 11.4, "HSE06": 8.3, "PBEsol": 10.0}, "relaxation_volume_with_the_Fermi_level_at_the_conduction_band_Å3": {"r²SCAN": 41.3, "HSE06": 41.9, "PBEsol": 35.0}}, "saddle": {"charge": 2, "net_spin_μB": 2, "structure_in_r²SCAN": {"point_group_within_0.04_Å": "1", "in_words": "One Zr lies between the sites, with 4 O at 2.17 to 2.26 Å, 1 O at 2.48 Å and 3 Si at 2.88 to 2.90 Å. One O has 2 Si at 1.69 Å and 1 Zr at 2.17 Å, and lies 0.43 Å from a site of O, which in the perfect crystal has 2 neighbours at a mean 1.61 Å. The host's other largest moves are Si by 0.43 Å, O by 0.37 Å, O by 0.36 Å and O by 0.35 Å. The largest moments, in μB, are 1.49 on Zr.", "nearest_atoms_Å": ["O 0.12 -1.04 -0.30", "Zr -0.12 1.04 0.30", "Si 1.30 -1.43 0.84", "Si -1.39 -1.18 -1.04", "O -0.02 3.22 0.09", "O -1.81 2.01 1.36", "O 1.29 0.00 1.72", "O -1.66 0.38 -1.53", "O 0.83 -2.68 1.66", "Si -1.47 3.54 0.83", "O -2.46 3.97 -0.32"]}, "Bader_charges_and_volumes_in_r²SCAN": "Zr +1.64 e and 18.5 Å³; O -1.66 e and 14.7 Å³", "elastic_dipole_eV": {"r²SCAN": [3.1, 8.1, 1.1, -0.1, -1.8, -1.6], "HSE06": [2.2, 7.6, 0.3, 0.0, -2.2, -1.8], "PBEsol": [2.1, 6.8, 0.6, 0.1, -1.8, -1.3]}, "relaxation_volume_Å3": {"r²SCAN": 18.3, "HSE06": 17.9, "PBEsol": 17.4}, "relaxation_volume_with_the_Fermi_level_at_the_conduction_band_Å3": {"r²SCAN": 48.1, "HSE06": 51.5, "PBEsol": 42.4}}, "hop": {"largest_moves_between_its_ends": "Zr by (-0.4, -0.1, 0.9) Å", "barrier_eV": {"r²SCAN": 0.42, "HSE06": 0.38, "PBEsol": 0.36}, "migration_dipole_eV": {"r²SCAN": [-0.2, 4.9, -0.3, -0.1, -1.8, -1.6], "HSE06": [-0.3, 5.1, 0.6, 0.0, -2.2, -1.8], "PBEsol": [-0.4, 4.3, -0.1, 0.1, -1.8, -1.3]}, "migration_volume_Å3": {"r²SCAN": 6.8, "HSE06": 9.5, "PBEsol": 7.3}, "slopes_of_the_barrier": {"meV_per_%_of_biaxial_strain": {"(0 0 1)": {"r²SCAN": -47, "HSE06": -48, "PBEsol": -40}}, "meV_per_%_of_strain_under_uniaxial_stress": {"[1 0 0]": {"r²SCAN": 9, "HSE06": 5, "PBEsol": 10}, "[1 1 0]": {"r²SCAN": -23, "HSE06": -28, "PBEsol": -24}, "[0 1 0]": {"r²SCAN": -45, "HSE06": -46, "PBEsol": -38}}}, "classical_rates_with_an_assumed_prefactor_of_1e13_per_s": {"at_400_°C": {"log10_of_hops_per_s": {"r²SCAN": 9.9, "HSE06": 10.2, "PBEsol": 10.3}, "factor_at_1_GPa_of_pressure": {"r²SCAN": 0.48, "HSE06": 0.36, "PBEsol": 0.46}, "range_of_the_methods_in_decades": 0.4}}}, "agreement_of_the_methods": "Each of the defect's volumes and slopes has 3 methods. Of the 9 that aren't close to zero, they agree on every sign, and their range is a median 18% of the largest size.", "series_in_r²SCAN": {"hydrostatic_pressure": {"volume_change_%": [-1.5, 0.0, 1.5], "pressure_GPa": [0.59, 0.0, -0.55], "lowest_form": {"mean_distance_from_Zr_to_its_6_nearest_O_Å": [2.361, 2.345, 2.345]}, "saddle": {"mean_distance_from_Zr_to_its_4_nearest_O_Å": [2.208, 2.212, 2.215]}, "barrier_eV": [0.448, 0.416, 0.393]}, "biaxial_strain_on_(0 0 1)": {"strain_%": [-2.0, -1.0, 0.0, 1.0, 2.0], "stress_GPa": [-2.01, -0.96, 0.0, 0.89, 1.7], "volume_change_per_unit_strain": 1.77, "lowest_form": {"mean_distance_from_Zr_to_its_6_nearest_O_Å": [2.396, 2.377, 2.345, 2.344, 2.347]}, "saddle": {"mean_distance_from_Zr_to_its_4_nearest_O_Å": [2.204, 2.207, 2.212, 2.216, 2.22]}, "barrier_eV": [0.592, 0.484, 0.416, 0.373, 0.333]}, "uniaxial_stress_along_[1 0 0]_unless_another_is_named": {"strain_%": [-1.0, 0.0, 1.0], "stress_GPa": [-0.77, 0.0, 0.77], "volume_change_per_unit_strain": 0.74, "lowest_form": {"direction": ["[0 1 0]", null, "[1 0 0]"], "mean_distance_from_Zr_to_its_6_nearest_O_Å": [2.363, 2.345, 2.345]}, "saddle": {"direction": ["[1 0 0]", null, "[0 1 0]"], "mean_distance_from_Zr_to_its_4_nearest_O_Å": [2.21, 2.212, 2.213]}, "barrier_eV": [0.475, 0.416, 0.399]}}, "run_times": ["r²SCAN relaxation and search for lower states of the perfect supercell, in the DFT code (144 atoms): 97 s on 8 vCPUs (AMD EPYC).", "r²SCAN relaxation and search for lower states, in the DFT code (145 atoms): 279 s on 8 vCPUs (Intel Xeon).", "r²SCAN relaxations and searches for lower states under strain of the perfect supercell, in the DFT code, 4 runs (144 atoms): 147 to 279 s each on 8 vCPUs (AMD EPYC).", "r²SCAN relaxations and searches for lower states under strain, in the DFT code (145 atoms): 1,559 s on 8 vCPUs (AMD EPYC).", "r²SCAN saddle search and search for lower states, in the DFT code (145 atoms): 1,632 s on 8 vCPUs (AMD EPYC).", "r²SCAN saddle searches and searches for lower states under strain, in the DFT code (145 atoms): 3,620 s on 8 vCPUs (AMD EPYC).", "HSE06 relaxation and search for lower states of the perfect supercell, in the DFT code (144 atoms): 24 s on one H200.", "HSE06 relaxation and search for lower states, in the DFT code (145 atoms): 33 s on one H200.", "HSE06 saddle search and search for lower states, in the DFT code (145 atoms): 161 s on one H200.", "PBEsol relaxation and search for lower states of the perfect supercell, in the DFT code (144 atoms): 44 s on 8 vCPUs (AMD EPYC).", "PBEsol relaxation and search for lower states, in the DFT code (145 atoms): 133 s on 8 vCPUs (AMD EPYC).", "PBEsol saddle search and search for lower states, in the DFT code (145 atoms): 1,010 s on 8 vCPUs (AMD EPYC)."]}